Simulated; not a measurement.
{"formula": "Sr5InGa4", "space_group": "P4/mmm", "property": "plasma frequency and Fermi velocity", "method": {"name": "r²SCAN", "program": "The DFT code and BoltzTraP2 26.3.1", "known_error": "In our tests on 28 metals, its plasma frequencies missed the measured ones by 13% in the median and were mostly too high, most of all in the magnets Fe and FeSn, at 1.7 and 2.6 times the measured."}, "notes": ["BoltzTraP2 interpolated the bands from 641 irreducible k-points. The sums over the Fermi surface are at 300 K, without spin–orbit coupling. The plasma frequency is Drude's, unscreened. All electrons are taken to have one mean free path λ, which isn't calculated. Correlations that make electrons heavier are left out.", "These are the figures of the magnetic order that is given, and can change much with that order."], "caution": "The crystal's structure or ground state is in some doubt; see the notes after the results.", "structure": {"cell": {"a": 3.921, "c": 19.713}, "sites": [["Sr", "1a", 0, 0, 0], ["Sr", "2g", 0, 0, 0.1965], ["Sr", "2g", 0, 0, 0.392], ["In", "1d", 0.5, 0.5, 0.5], ["Ga", "2h", 0.5, 0.5, 0.0986], ["Ga", "2h", 0.5, 0.5, 0.2945]], "relaxed_in": "r²SCAN", "starting_structure": "a calculated one from the Alexandria database"}, "values": {"plasma_frequency_eV": 1.68, "rms_fermi_velocity_1e5_m_per_s": 3.62, "resistivity_times_mean_free_path_1e-16_ohm_m2": 72.1, "lowest_plasma_frequency_eV": 1.31, "highest_plasma_frequency_eV": 1.83, "resistivity_times_mean_free_path_along_best_axis_1e-16_ohm_m2": 62.8, "resistivity_times_mean_free_path_along_worst_axis_1e-16_ohm_m2": 103}, "ground_state": {"method": "r²SCAN", "program": "dft", "energy_above_hull_meV_per_atom": 92, "magnetic_order": "antiferromagnetic"}, "notes_on_the_results": {"notes": ["The plasma frequency is 1.83 eV in the ab plane and 1.31 along c, with a root mean square of 1.68. On their own k-mesh, these sums have 0.25 states per eV and atom at the Fermi level.", "The resistivity times λ is 62.8 × 10⁻¹⁶ Ω m² in the ab plane and 103 along c, with a harmonic mean of 72.1.", "The remaining notes are on the crystal's structure and ground state.", "Only some starts reach its moments, and DFT often gives such a metal moments that the real one lacks, so this one's may not be real."]}, "run_times": {"this_property": ["r²SCAN single point with band energies, 9 runs (20 atoms, 200 k-points, spin-polarised): from 38 s (bands at 22 k-points) to 3.0 min (bands at 641 k-points) on 16 vCPUs (AMD EPYC), summing to 16 min.", "BoltzTraP2, band interpolation and Boltzmann transport, 5 runs (20 atoms): from 4 s (18 bands, 22 irreducible k-points) to 14 s (26 bands, 641 irreducible k-points) on 4 vCPUs (AMD EPYC), summing to 41 s.", "Together these used 4.4 vCPU-hours."]}}